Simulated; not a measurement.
{"formula": "RuBi4", "space_group": "P4/nbm", "property": "orbital make-up of the electronic states", "method": {"name": "r²SCAN+rVV10, with Löwdin's projections of the states", "program": "our DFT code", "known_error": "In our tests on 61 crystals, our DFT code and VASP agreed within 0.05 eV on a centre and 1 point on a share nine times in ten, but another choice of orbitals often changes a share by 10 to 60% of itself, and typically moves a centre by 0.1 eV, or by 0.3 for an early metal's d and 0.7 for a metal's p."}, "notes": ["Our DFT code projects the states on free atoms' orbitals, made orthogonal by Löwdin's method, and our own script averages over energy, so counts and shares are approximate.", "A shell's centre is the mean energy of the middle 80% of its filled states, over all its element's atoms, and its marks are the means around their 10% and 90% points. Its count includes its share of the bonds, so a formally empty shell has one too.", "Energies are from the Fermi level, and states are counted down to −12 eV, or −17 for Bi 6s and Bi 6p. A shell may have gaps between its marks, so its centre is a mean and needn't be a level. Weight in a distant band can pull a mark far out, and the centre too.", "Densities of states are of both spins, and are converged to about 5%, except beside narrow peaks and in dips. Those at the Fermi level are averaged over about 0.1 eV, so beside a steep edge they take in its tail.", "The rest of the states lies in shells that aren't named, such as most elements' outer s, or in no orbital, as between the atoms. Most metals' empty p shells aren't projected on, so their neighbours' counts and shares take in part of that weight.", "These states are calculated without spin–orbit coupling, which would split Bi 6p."], "structure": {"origin_choice": 2, "cell": {"a": 6.65, "c": 5.998}, "sites": [["Ru", "2a", 0.25, 0.25, 0], ["Bi", "8m", 0.0776, 0.9224, 0.2452]], "relaxed_in": "r²SCAN+rVV10", "starting_structure": "a calculated one, made by putting other elements into a structure from the Materials Project or the Crystallography Open Database and relaxing it with the learned potential PET-OMat"}, "values": {"filled_shells": {"Ru 4d": {"electrons_per_atom": 7.6, "centre_eV": -2.0, "lower_mark_eV": -4.0, "upper_mark_eV": -0.7}, "Bi 6s": {"electrons_per_atom": 1.9, "centre_eV": -10.98, "lower_mark_eV": -12.9, "upper_mark_eV": -6.0}, "Bi 6p": {"electrons_per_atom": 3.0, "centre_eV": -3.12, "lower_mark_eV": -7.2, "upper_mark_eV": -0.8}}, "states_at_the_fermi_level_per_eV_per_atom": 0.52, "mean_states_per_eV_per_atom_in_ranges_from_the_fermi_level": {"−1.5 to 0 eV": 0.73, "−0.3 to 0 eV": 0.54, "0 to 0.3 eV": 0.49, "0 to 1.5 eV": 0.48}, "shares_at_the_fermi_level_percent": {"Bi 6p": 57, "Ru 4d": 32, "Bi 6s": 7, "the rest": 3}, "states_at_the_fermi_level_per_eV_per_atom_of_its_element": {"Ru 4d": 0.84, "Bi 6s": 0.047, "Bi 6p": 0.37}}, "ground_state": {"method": "r²SCAN+rVV10", "program": "our DFT code", "energy_above_hull_meV_per_atom": 77, "magnetic_order": "none"}, "notes_on_the_results": {"notes": ["Within 1.5 eV of the Fermi level the density of states, per eV and atom and averaged over about 0.1 eV, is highest (1.12) at −0.95 eV. Within 1.5 eV of the Fermi level it is lowest (0.41) at +1.30 eV."]}, "run_times": {"this_property": ["Our DFT code, r²SCAN+rVV10 single point with density of states (10 atoms, 6×6×6 k-mesh, 1,100-point k-mesh for the density of states): 23 s on 16 vCPUs (AMD EPYC)."]}}